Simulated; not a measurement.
{"formula": "V2O3(OH)2", "space_group": "C2/m", "property": "Bader charges", "method": {"name": "r²SCAN+U+rVV10 (U = 1 eV on V), with Bader's analysis of the density", "program": "our DFT code", "known_error": "In our tests on over 100 crystals, our DFT code's and VASP's mean charges of an element differed by 0.01 e in the median, and by about 0.3 e at most, in perchlorates, where our DFT code's match a calculation with all the electrons."}, "notes": ["Sites are numbered by element in the order of the structure's list, and are given only where an element's atoms differ by 0.05 e or more.", "A Bader charge is not an oxidation state: in a salt it's usually smaller, and in an alloy it also counts how the atoms share the space.", "Our own script averages the atoms' charges, and gives any maximum of the density on a bond between two like atoms of a non-metal or metalloid to those atoms.", "The remaining notes are on the crystal's structure and ground state.", "r²SCAN+U+rVV10 can choose the wrong magnetic order, or give one to a crystal that really has none.", "A U can give moments to a compound with one d electron that really has none, as it does the metal SrVO₃, and VO₂, whose ions really pair."], "caution": "The crystal's structure or ground state is in some doubt; see the notes after the results.", "structure": {"cell": {"a": 11.591, "b": 2.995, "c": 4.919, "beta": 92.39}, "sites": [["V", "4i", 0.1441, 0, 0.8905], ["O", "2a", 0, 0, 0], ["O", "4i", 0.3116, 0, 0.8629], ["O", "4i", 0.3698, 0, 0.3604], ["H", "4i", 0.3558, 0, 0.5601]], "relaxed_in": "r²SCAN+U+rVV10 (U = 1 eV on V)", "starting_structure": "a calculated one from the Materials Project"}, "values": {"mean_charges_e": {"V": 2.24, "O": -1.16, "H": 0.66}, "charges_of_unlike_sites_e": {"O1": -1.01, "O2": -1.17, "O3": -1.22}, "mean_basin_volumes_Å3": {"V": 7.0, "O": 13.7, "H": 1.4}}, "ground_state": {"method": "r²SCAN+U+rVV10", "program": "our DFT code", "energy_above_hull_meV_per_atom": 43, "magnetic_order": "ferromagnetic", "kind_of_order_is_decided_in_this_method": false}, "notes_on_the_results": {"notes": ["The remaining notes are on the crystal's structure and ground state.", "The magnetic order is undecided, since the lowest states are too close to rank with confidence.", "The gap depends on the order: in r²SCAN+U+rVV10 and on the same k-points, another state, with opposed spins and no net moment, has a gap that is 0.11 eV wider."]}, "run_times": {"this_property": ["Our DFT code, r²SCAN+U+rVV10 single point with Bader charges (9 atoms, 640 k-points, spin-polarised): 22 s on 16 vCPUs (AMD EPYC)."]}}